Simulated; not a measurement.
{"formula": "Ba2RhAu3In4", "space_group": "P-4m2", "property": "plasma frequency and Fermi velocity", "method": {"name": "r²SCAN", "program": "The DFT code and BoltzTraP2 26.3.1", "known_error": "In our tests on 28 metals, its plasma frequencies missed the measured ones by 13% in the median and were mostly too high, most of all in the magnets Fe and FeSn, at 1.7 and 2.6 times the measured."}, "notes": ["BoltzTraP2 interpolated the bands from 216 irreducible k-points. The sums over the Fermi surface are at 300 K, without spin–orbit coupling. The plasma frequency is Drude's, unscreened. All electrons are taken to have one mean free path λ, which isn't calculated. Correlations that make electrons heavier are left out."], "values": {"plasma_frequency_eV": 4.17, "rms_fermi_velocity_1e5_m_per_s": 5.7, "resistivity_times_mean_free_path_1e-16_ohm_m2": 16.7, "lowest_plasma_frequency_eV": 2.8, "highest_plasma_frequency_eV": 4.71, "resistivity_times_mean_free_path_along_best_axis_1e-16_ohm_m2": 12.9, "resistivity_times_mean_free_path_along_worst_axis_1e-16_ohm_m2": 40.5}, "structure": {"cell": {"a": 4.77, "c": 11.274}, "sites": [["Ba", "2g", 0, 0.5, 0.2389], ["Rh", "1a", 0, 0, 0], ["Au", "1b", 0.5, 0.5, 0], ["Au", "2g", 0, 0.5, 0.6363], ["In", "1c", 0.5, 0.5, 0.5], ["In", "1d", 0, 0, 0.5], ["In", "2g", 0, 0.5, 0.8847]], "relaxed_in": "r²SCAN", "starting_structure": "a calculated one from the Alexandria database"}, "ground_state": {"method": "r²SCAN", "program": "dft", "energy_above_hull_meV_per_atom": 62, "magnetic_order": "none"}, "notes_on_the_results": {"notes": ["The plasma frequency is 4.71 eV in the ab plane and 2.80 along c, with a root mean square of 4.17. On their own k-mesh, these sums have 0.52 states per eV and atom at the Fermi level.", "The resistivity times λ is 12.9 × 10⁻¹⁶ Ω m² in the ab plane and 40.5 along c, with a harmonic mean of 16.7."]}, "run_times": {"this_property": ["r²SCAN single point with band energies (10 atoms, 192 k-points, bands at 40 k-points): 1.7 min on 4 vCPUs (AMD EPYC).", "r²SCAN single point with band energies, 4 runs (10 atoms, 192 k-points): from 17 s (bands at 92 k-points) to 48 s (bands at 320 k-points) on 16 vCPUs (AMD EPYC), summing to 2.2 min.", "BoltzTraP2, band interpolation and Boltzmann transport, 3 runs (10 atoms, 10 bands): from 5 s (40 irreducible k-points) to 5 s (216 irreducible k-points) on 4 vCPUs (AMD EPYC), summing to 15 s.", "Together these used 43 vCPU-minutes."]}}